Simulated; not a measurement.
{"formula": "ZrO2", "space_group": "Pnma", "property": "refractive index and optical absorption", "method": {"name": "r²SCAN by independent particles, moved to HSE06's gap, without excitons, local fields, phonons or spin–orbit coupling", "program": "dft", "known_error": "In our tests on 54 crystals with direct gaps over 1.2 eV, it missed the refractive index measured below the gap by 3% on average, while Abbe numbers were about a quarter too high, and absorption near the edge was often only half the measured."}, "notes": ["The remaining notes are on the crystal's structure and ground state.", "The gap in r²SCAN is typically 20 to 30% too narrow, by our tests."], "caution": "The crystal's structure or ground state is in some doubt; see the notes after the results.", "structure": {"cell": {"a": 20.037, "b": 3.264, "c": 4.949}, "sites": [["Zr", "4c", 0.071, 0.25, 0.001], ["Zr", "4c", 0.3101, 0.25, -0.0006], ["O", "4c", 0.1435, 0.25, 0.3045], ["O", "4c", 0.2365, 0.25, 0.6921], ["O", "4c", 0.3851, 0.25, 0.2925], ["O", "4c", 0.4767, 0.25, 0.6861]], "relaxed_in": "r²SCAN", "starting_structure": "a calculated one from the Materials Project"}, "values": {"refractive_index_at_long_wavelengths": 2.02, "electronic_permittivity": 4.07, "refractive_index_at_589_nm": 2.06, "refractive_index_at_589_nm_by_polarisation": {"along a": 2.05, "along b": 2.14, "along c": 1.98}, "birefringence_at_long_wavelengths": 0.152, "birefringence_at_589_nm": 0.159, "abbe_number": 37, "onset_of_direct_absorption_at_1_per_μm_eV": 5.81, "onset_above_band_gap_eV": 0.29, "onset_of_direct_absorption_at_10_per_μm_eV": 6.11, "direct_absorption_at_589_nm_per_μm": 0, "efficiency_of_an_ideal_solar_cell_0.5_μm_thick_by_direct_absorption_percent": 0.0}, "measured": ["Measured on ZrO2 (tetragonal, P42/nmc): electronic permittivity 4.9 (average over directions).", "Measured on ZrO2 (phase not stated): electronic permittivity 4.8 (refractive index squared).", "Measured on ZrO2 (phase not stated): electronic permittivity 4.8 (from refractive index squared).", "Measured on ZrO2 (phase not stated): refractive index 2.2 (average index).", "Measured on ZrO2 (phase not stated): refractive index 2.15 (visible).", "Measured on ZrO2 (phase not stated): refractive index 2.2 (mean index).", "Measured on ZrO2 (cubic, Fm-3m): refractive index 2.15 (gemstone cubic zirconia).", "Measured on ZrO2 (phase not stated): refractive index 2.2 (at 633 nm).", "Measured on ZrO2 (phase not stated): refractive index 2.19.", "Measured on ZrO2 (phase not stated): refractive index 2.19 (average index).", "Measured on ZrO2 (phase not stated): size of the birefringence 0.07.", "Measured on ZrO2 (baddeleyite, P21/c): size of the birefringence 0.07 (single crystal, at 589 nm).", "Measured on ZrO2 (baddeleyite, P21/c): size of the birefringence 0.07 (greatest minus least index)."], "ground_state": {"method": "r²SCAN", "program": "dft", "energy_above_hull_meV_per_atom": 105, "magnetic_order": "none"}, "notes_on_the_results": {"notes": ["Every transition is moved up by 1.11 eV, which makes the least direct gap 5.52 eV, as in HSE06. That is also its band gap.", "The transition across r²SCAN's least direct gap, at Γ, is weak: its Kane energy 2|p|²/m is 0.04 eV, as a mean over polarisations (0.00 along a, 0.00 along b and 0.13 along c). That is summed over the 2 transitions within about 0.03 eV of the lowest. The first transition at that point whose mean Kane energy is 1 eV or more lies 0.56 eV higher.", "Some polarisation reaches 1 per μm at 5.78 eV, and at 5.95 eV all of them do, a spread of 0.16 eV. By axis, it is first reached at 5.78 eV along a, 5.95 eV along b and 5.81 eV along c.", "Up to 13 eV, the mean ε₂, smoothed by 0.1 eV, has peaks of 6.8 at 6.8 eV and 5.7 at 10.8 eV.", "The onsets share the error of HSE06's gap. In our tests on crystals other than halides to which it gave 4 to 6 eV, HSE06 missed 14 measured band gaps by 0.4 eV on average, nearly always too narrow, and 28 edges of absorption by as much, either way.", "The remaining notes are on the crystal's structure and ground state.", "The crystal's relaxation moved far from the starting structure.", "The crystal lies 105 meV per atom above another structure of this formula, a measured one (COD 2300296) in space group P2_1/c."]}, "run_times": {"this_property": ["HSE06 single point with band energies (24 atoms, 24 k-points, bands at 6 k-points): 15 s on 16 vCPUs (AMD EPYC).", "r²SCAN single point with independent-particle optics (24 atoms, 48 k-points, 24-point k-mesh for the optics, 207 bands, k·p interpolation between the k-points): 70 s on 4 vCPUs (AMD EPYC).", "r²SCAN single point with independent-particle optics (24 atoms, 48 k-points, 1 k-point for the optics, 81 empty bands): 23 s on 4 vCPUs (AMD EPYC).", "Together these used 10 vCPU-minutes."]}}